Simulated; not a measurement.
{"material": "amorphous Zr₅₃La₂₆Ti₁₂Si₉ oxide", "nominal_atomic_percent": {"La": 9.06, "O": 65.16, "Si": 3.14, "Ti": 4.18, "Zr": 18.47}, "how_its_cells_were_made": "The learned potential PET-MAD-S 1.6 cooled 6 melts of about 100 atoms (starting temperature 3800 to 4400 K) at 83 to 98 K/ps, with its pressure corrected to DFT's, to 45% of their starting temperature, and then to 300 K in a few ps. VASP, in r²SCAN+rVV10 without spin, then relaxed each glass's atoms and volume at 0 K. Springs kept the hot anions from pairing. So fast a quench leaves more disorder than a real glass has, and the composition may really crystallise or unmix.", "cell": "Number 5 of 6. One cell's values scatter about the glass's.", "atoms_in_the_cell": {"La": 10, "O": 67, "Si": 3, "Ti": 4, "Zr": 19}, "structure": {"method": "A learned potential's quench, last relaxed in r²SCAN+rVV10 by our DFT code.", "cubic_cell_side_angstrom": 11.175, "positions_angstrom": {"La": [[5.89, 10.59, 9.61], [0.01, 3.08, 7.66], [1.42, 1.34, 1.94], [5.64, 10.5, 5.95], [6.43, 6.37, 6.27], [9.24, 1.25, 10.69], [8.69, 3.87, 4.15], [1.91, 8.81, 0.13], [8.58, 5.07, 0.35], [8.78, 8.0, 9.36]], "O": [[8.46, 2.67, 8.46], [0.64, 11.03, 3.66], [10.19, 3.35, 0.11], [6.84, 0.39, 7.79], [5.75, 3.17, 8.06], [9.93, 5.45, 2.35], [3.71, 9.24, 5.57], [2.41, 7.45, 7.8], [8.2, 7.5, 7.14], [4.39, 9.18, 0.21], [11.13, 2.67, 3.45], [7.09, 8.49, 4.96], [8.97, 10.03, 10.92], [10.75, 8.08, 6.88], [0.96, 1.82, 10.67], [9.44, 2.13, 6.03], [4.85, 6.28, 10.73], [4.17, 6.48, 5.18], [4.19, 6.15, 2.16], [7.59, 4.23, 6.38], [7.55, 3.84, 2.01], [4.46, 1.42, 10.2], [6.14, 0.16, 3.6], [9.68, 7.49, 4.41], [3.97, 0.19, 8.01], [5.92, 8.79, 2.2], [2.94, 3.74, 6.32], [5.19, 9.02, 7.88], [4.57, 3.66, 1.49], [0.88, 5.51, 7.3], [10.03, 6.13, 9.87], [4.86, 1.15, 1.68], [7.95, 10.9, 5.4], [10.65, 4.68, 5.31], [3.35, 0.1, 3.51], [1.59, 3.84, 0.94], [6.73, 8.38, 10.46], [9.0, 9.84, 7.91], [6.81, 6.49, 1.43], [1.11, 7.99, 4.31], [0.08, 8.46, 9.43], [0.12, 8.93, 1.52], [6.93, 1.13, 11.09], [6.37, 3.84, 10.74], [7.2, 5.16, 8.77], [9.07, 7.88, 1.67], [2.21, 2.12, 8.3], [1.57, 10.11, 6.52], [10.47, 0.72, 8.5], [3.76, 4.08, 10.09], [3.06, 8.88, 2.76], [1.58, 6.49, 2.06], [5.78, 3.5, 4.04], [1.81, 5.65, 4.8], [0.88, 2.01, 5.77], [1.92, 10.16, 9.15], [8.66, 1.39, 3.57], [4.56, 1.46, 5.61], [2.74, 2.82, 3.45], [2.07, 6.53, 10.58], [0.8, 4.3, 9.59], [8.43, 10.0, 2.96], [10.34, 0.36, 1.37], [4.66, 5.63, 7.84], [2.65, 11.04, 0.59], [10.3, 10.66, 6.03], [7.1, 5.96, 3.95]], "Si": [[7.33, 3.75, 7.91], [7.76, 0.08, 3.77], [0.59, 3.42, 10.91]], "Ti": [[5.28, 4.89, 9.53], [5.64, 7.73, 0.48], [9.66, 9.85, 1.38], [5.53, 2.31, 0.23]], "Zr": [[3.22, 9.27, 7.58], [0.08, 6.59, 5.64], [4.45, 10.32, 2.02], [3.06, 5.74, 6.7], [10.56, 1.07, 4.67], [3.14, 5.16, 0.58], [4.59, 2.0, 3.59], [4.03, 2.25, 7.34], [10.83, 7.14, 2.57], [8.93, 8.87, 5.93], [8.73, 0.7, 7.26], [0.69, 6.45, 9.13], [0.06, 9.97, 7.89], [5.91, 4.83, 2.53], [2.57, 0.81, 9.76], [2.07, 9.89, 4.49], [1.35, 3.6, 4.63], [2.94, 6.98, 3.52], [7.53, 7.78, 3.04]]}}, "density": {"method": "The volume that VASP's r²SCAN+rVV10 gave after the learned potential's quench.", "known_error": "It was 4% from the measured density (root mean square) in 45 oxide glasses and dense films.", "g_per_cm3": 5.32}, "thermal_conductivity": {"method": "Calculated by the harmonic theory of Allen and Feldman, in r²SCAN+rVV10 without spin, by our plane-wave PAW DFT code. That relaxed the cell's atoms again at its volume, to 0.003 eV/Å, and found its force constants by perturbation theory, at 500 eV and Γ. They were interpolated to 4×4×4 wavevectors, with the long-ranged forces of the Born charges. A mode's diffusivity sums its couplings to the others by the heat flux, and we gave that sum's delta function a Gaussian's standard deviation of 1.1 meV, which is four spacings of the lower half of the modes. The modes have Bose–Einstein statistics, and the structure is frozen at every temperature. Anharmonicity, the long free paths of sound waves, any electrons' heat and a film's interfaces are left out.", "known_error": "It usually reads low, and it failed its check on films. For about 55 bulk oxide glasses at room temperature, it gave a median 0.8 of the measured value, and 0.65 to 1.1 for eight in ten. About a quarter of those were measured as diffusivities, which we multiplied by our own heat capacities. For 19 oxide and nitride films the median was 0.8 too, but that range was 0.5 to 1.6, and it predicted the changes between one laboratory's films no better than assuming none. In–Zn and In–Ga–Zn oxides read 0.45 to 0.75, and no oxide of Hf or Zr could be checked. Other temperatures are nearly unchecked, and the cold values can be much lower still, as Si₃N₄'s was at 100 K.", "at_300_k_w_per_m_k": 0.82, "along_x_y_and_z_at_300_k_w_per_m_k": [0.815, 0.862, 0.784], "by_temperature_w_per_m_k": {"100 K": 0.412, "150 K": 0.571, "200 K": 0.685, "250 K": 0.765, "300 K": 0.82, "400 K": 0.888, "500 K": 0.926, "600 K": 0.948}}, "dielectric_response": {"method": "Perturbation theory in r²SCAN+rVV10 by our DFT code, on a shifted 2×2×2 mesh, with the ions' part from the harmonic modes at Γ. One soft mode can dominate that part in a cell.", "known_error": "These weren't themselves checked against measurements. In 356 oxide cells both constants were a median 2% above those of a method in VASP, whose static constant erred by about 25% against measured oxides. That one was 1.6 to 1.8 times too high for five of nine films with much La or Zr, and only 0.4 to 0.6 of the four highest measured constants, those of Nb₂O₅, SrTa₂O₆, LaLuO₃ and a bismuth borate.", "electronic_dielectric_constant": 4.34, "static_dielectric_constant": 23.7, "mean_born_charges_e": {"La": 4.31, "O": -2.48, "Si": 3.46, "Ti": 4.67, "Zr": 4.94}}, "run_times": ["r²SCAN+rVV10 relaxation, perturbation theory with a field and Allen–Feldman sums in our DFT code (103 atoms): 650 s on 16 vCPUs (AMD EPYC)."]}